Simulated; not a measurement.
{"formula": "MgNiIrIn", "space_group": "F-43m", "property": "Bader charges", "method": {"name": "r²SCAN, with Bader's analysis of the density", "program": "our DFT code", "known_error": "In our tests on over 100 crystals, our DFT code's and VASP's mean charges of an element differed by 0.01 e in the median, and by about 0.3 e at most, in perchlorates, where our DFT code's match a calculation with all the electrons."}, "notes": ["A Bader charge is not an oxidation state: in a salt it's usually smaller, and in an alloy it also counts how the atoms share the space.", "Our own script averages the atoms' charges, and gives any maximum of the density on a bond between two like atoms of a non-metal or metalloid to those atoms.", "Electrons between the atoms, as in an electride, count as an atom's unless the density has a maximum there.", "The values leave out spin–orbit coupling.", "The remaining notes are on the crystal's structure and ground state.", "r²SCAN can give a metal moments that are too large, or that the real one lacks, and can choose the wrong order."], "caution": "The crystal's structure or ground state is in some doubt; see the notes after the results.", "structure": {"cell": {"a": 6.25}, "sites": [["Mg", "4a", 0, 0, 0], ["Ni", "4c", 0.25, 0.25, 0.25], ["Ir", "4d", 0.75, 0.75, 0.75], ["In", "4b", 0.5, 0.5, 0.5]], "relaxed_in": "r²SCAN", "starting_structure": "a calculated one from the Alexandria database"}, "values": {"mean_charges_e": {"Mg": 1.61, "Ni": -0.36, "Ir": -1.76, "In": 0.51}, "mean_basin_volumes_Å3": {"Mg": 5.2, "Ni": 15.1, "Ir": 25.0, "In": 15.7}}, "ground_state": {"method": "r²SCAN", "program": "our DFT code", "energy_above_hull_meV_per_atom": 51, "magnetic_order": "antiferromagnetic", "kind_of_order_is_decided_in_this_method": false}, "notes_on_the_results": {"notes": ["The remaining notes are on the crystal's structure and ground state.", "The magnetic order is undecided, since the lowest states are too close to rank with confidence.", "In its magnetic order, a distortion strains the crystal by up to 0.6%, which is averaged out in the structure that is given."]}, "run_times": {"this_property": ["Our DFT code, r²SCAN single point with Bader charges, 2 runs (8 atoms, 1,728 k-points, spin-polarised): 44 to 59 s each on 16 vCPUs (AMD EPYC)."]}}